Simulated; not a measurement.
{"material": "amorphous SiO₂/largely crystalline HfO₂ with an oxide layer of 50% Ba and 50% Sc", "family": "dipole layers between amorphous silica and largely crystalline hafnia", "design": {"dopant": "Sc", "codopant": "Ba", "share": 50}, "added_cations_1e14_per_cm2": {"Ba": 3.63, "Sc": 3.63}, "method": "Learned potentials made this structure. NEP89 quenched the two films, and PET-MAD relaxed them, and then, with every mass set to 25 u, melted the middle of the stack at 5000 K, held it at 3200 K for 4.5 ps, cooled it to 1400 K in 9 ps and then to 100 K, and relaxed it. r²SCAN at 500 eV (PAW, Γ point, dipole correction) then relaxed it for up to 12 steps, towards 0.12 eV/Å. Atoms tagged 0 stayed where the potentials put them, and those tagged 2 moved as one body. The undoped stacks' and crystalline oxides' values were calculated beforehand in the DFT code, with the same PAW files. A threshold shift is the vacuum step of a blank, which is the same stack with a layer of HfO₂, less this stack's.", "check_against_measurements": "This method missed its check: for six elements, differences between mean shifts were 0.32 V off, where 0.25 was allowed and predicting no change gives 0.44. That supports a large change's direction, and not its size. The other quantities are unchecked. No measured shift was compared for Ba. Measured with Sc alone, in other stacks: −0.05 V for a whole film of its oxide, with fixed charge taken out (Adachi et al., ECS Transactions 11(4), 157, 2007).", "limits": "There is no silicon channel, gate metal or fixed charge, and the layer was put at the interface by hand. The potentials have no explicit long-range electrostatics. PET-MAD's energies favour large dipoles more than r²SCAN's do, so it probably exaggerates differences between layers. The slab's free faces can set its gap. The melt's height is fixed by an assumed volume for each oxide, which the added thickness mostly repeats.", "note": "This is one small glass. Its step scatters from glass to glass by 0.6 to 1.2 V, depending on the layer, so only the mean of many is a prediction. A state's shares are as the DFT code divides it among the atoms, and another division would give other shares.", "zero_of_the_shifts": "The blank only adds HfO₂ to HfO₂, which should shift nothing, yet its vacuum step lies 0.26 ± 0.05 V from that of the stack with no layer, for an unknown cause. So the zero of these shifts is unsure by about that much, and those from the blank were mostly more negative than the measured ones.", "threshold_shift_of_all_cells_V": {"mean": -0.88, "standard_error": 0.081, "cells": 128, "mean_from_the_stack_with_no_layer": -0.615}, "r2SCAN": {"vacuum_step_hafnia_less_silica_eV": -1.044, "slab_gap_eV": 3.336, "highest_filled_state_shares": {"O": 0.94, "Si": 0.06, "Hf": 0.0, "Ba": 0.01, "Sc": 0.0}, "lowest_empty_state_shares": {"O": 0.4, "Si": 0.0, "Hf": 0.48, "Ba": 0.0, "Sc": 0.12}, "threshold_shift_V": -0.884, "largest_force_left_eV_per_angstrom": 0.199, "dopants": {"Ba": {"effective_coordination_number": 6.19, "oxygen_bond_angstrom": 2.758, "share_of_its_oxygens_on_Si": 0.86, "share_of_its_oxygens_on_Hf": 0.41}, "Sc": {"effective_coordination_number": 4.33, "oxygen_bond_angstrom": 2.038, "share_of_its_oxygens_on_Si": 0.2, "share_of_its_oxygens_on_Hf": 0.8}}, "Si_O_Si_bridges": 36, "oxygens_on_one_Si": 23, "O_O_bonds": 0}, "structure_from_the_learned_potentials": {"cell_angstrom": [10.5, 10.5, 29.0], "elements": "O O O O Si O O Si Si Si O O Si O O O O Si Si O O O O O Si Si O Si O O O O O Si Si Si O Si Si Si Si O O O O O O Si O O O O O O O O O O Si Si Si O O Si O O Si O O O Si O O O O O Hf O O Hf O O O O Hf O O O O O O O Hf O Hf O Hf O O Hf O O Hf Hf Hf Hf O Hf Hf O O Hf O O Hf O O O O O O Hf Hf O Hf O O O O O Hf Hf Hf O O Hf O Hf O O Hf O O O O O O O Ba Sc Ba O Ba O Sc Sc O Ba O O Sc O", "tags": "101101000001100010010001011001010111111110001101100101011110111010010001211112222122122111112211122211121112211212122121211121121212222212211222111111111111111111", "positions_angstrom": [[2.969, 8.087, 9.111], [8.428, 9.501, 7.331], [4.184, 5.658, 12.76], [1.42, 7.446, 16.208], [6.46, 1.243, 5.854], [10.27, 9.662, 12.554], [7.334, 5.438, 5.571], [0.918, 10.482, 6.368], [5.293, 10.36, 8.099], [8.407, 6.592, 6.03], [3.147, 2.494, 5.937], [0.107, 2.452, 17.65], [7.35, 7.866, 11.199], [2.041, 4.934, 5.907], [6.105, 4.55, 7.821], [6.341, 0.931, 7.447], [5.41, 10.382, 9.712], [0.314, 2.493, 8.181], [7.405, 8.448, 8.026], [0.749, 9.246, 10.138], [0.814, 1.424, 7.091], [8.409, 8.034, 5.199], [5.873, 8.886, 7.638], [4.682, 5.256, 10.033], [0.693, 5.272, 6.775], [6.563, 0.074, 10.848], [6.152, 1.394, 11.719], [3.574, 0.929, 5.982], [9.287, 2.164, 8.574], [5.232, 2.811, 9.718], [3.861, 0.274, 7.458], [4.516, 1.124, 16.479], [2.281, 0.068, 5.47], [1.096, 9.032, 11.76], [0.203, 3.009, 12.158], [1.209, 5.976, 16.834], [6.13, 6.816, 11.39], [1.629, 8.778, 8.876], [8.804, 1.826, 10.086], [7.464, 0.561, 15.375], [6.256, 2.828, 10.999], [7.872, 6.982, 7.522], [10.147, 10.115, 5.42], [5.003, 0.852, 5.184], [6.802, 9.291, 11.797], [1.264, 7.474, 12.034], [0.218, 3.897, 7.44], [9.881, 10.13, 14.04], [0.045, 4.5, 11.548], [9.927, 5.966, 6.004], [1.153, 6.205, 8.003], [6.376, 9.884, 15.13], [7.592, 0.254, 5.194], [1.674, 2.39, 12.46], [3.555, 4.084, 7.948], [7.964, 0.451, 10.104], [8.65, 7.114, 11.676], [1.168, 4.871, 15.641], [4.013, 2.341, 15.515], [6.264, 4.364, 6.189], [5.245, 5.505, 11.588], [2.31, 10.008, 12.241], [8.496, 0.421, 14.106], [4.898, 4.13, 8.862], [1.182, 2.772, 9.466], [6.743, 2.852, 5.74], [3.355, 4.049, 6.322], [9.795, 1.903, 11.349], [0.94, 9.397, 7.572], [4.732, 4.597, 5.634], [8.635, 9.6, 5.721], [7.548, 8.216, 9.605], [4.386, 9.504, 22.0], [3.041, 2.518, 18.26], [9.14, 3.933, 16.14], [5.609, 0.861, 19.433], [1.191, 9.393, 16.232], [7.154, 0.757, 23.76], [1.857, 9.502, 21.794], [0.614, 2.504, 23.382], [7.154, 7.76, 23.772], [4.652, 3.808, 16.006], [7.154, 4.253, 23.766], [4.711, 4.258, 23.809], [7.155, 3.866, 16.172], [4.711, 7.752, 23.811], [4.39, 2.506, 21.995], [7.581, 5.271, 17.807], [7.974, 2.57, 18.076], [8.251, 4.249, 20.134], [0.394, 4.163, 19.672], [2.955, 0.706, 20.172], [5.859, 2.504, 23.389], [9.633, 9.503, 22.003], [0.398, 3.009, 15.515], [2.35, 5.657, 17.931], [6.876, 2.261, 19.77], [4.712, 0.756, 23.811], [7.106, 6.013, 21.811], [5.858, 9.504, 23.392], [4.655, 7.378, 15.445], [10.394, 9.644, 17.831], [9.401, 0.882, 18.342], [0.609, 6.004, 23.385], [1.629, 2.519, 19.706], [1.447, 9.425, 19.684], [0.483, 0.813, 19.726], [3.271, 7.754, 22.28], [5.854, 6.005, 23.392], [4.221, 1.8, 13.989], [0.557, 0.621, 14.745], [8.518, 7.756, 22.293], [4.936, 6.199, 18.811], [7.104, 9.506, 21.807], [6.715, 5.62, 19.624], [4.388, 6.006, 21.992], [9.967, 4.258, 23.813], [8.243, 0.198, 16.766], [1.908, 7.757, 23.758], [8.384, 0.862, 20.071], [9.634, 6.008, 21.999], [9.372, 4.177, 18.316], [3.98, 0.675, 18.392], [2.422, 9.834, 17.88], [3.274, 4.255, 22.277], [3.134, 7.994, 20.124], [6.062, 4.125, 11.92], [1.861, 2.507, 21.794], [0.456, 7.743, 19.808], [1.908, 4.251, 23.751], [4.645, 9.283, 15.794], [3.276, 0.754, 22.277], [8.522, 4.256, 22.292], [9.968, 0.756, 23.812], [9.637, 2.508, 21.999], [0.613, 9.502, 23.384], [5.658, 3.815, 19.345], [8.525, 0.756, 22.289], [1.908, 0.752, 23.748], [10.307, 5.93, 17.685], [2.445, 0.957, 13.574], [1.858, 6.011, 21.798], [9.965, 7.752, 23.816], [7.11, 2.51, 21.805], [2.835, 9.861, 15.075], [10.138, 3.196, 13.717], [7.009, 7.596, 19.54], [6.937, 2.084, 15.359], [9.039, 5.369, 9.626], [5.012, 8.093, 19.323], [10.144, 6.276, 13.537], [2.937, 4.278, 20.193], [2.088, 5.56, 10.253], [2.349, 2.366, 15.468], [1.411, 6.019, 19.796], [4.835, 5.618, 14.687], [9.987, 8.858, 15.058], [8.359, 7.947, 17.27], [4.981, 9.283, 17.756], [6.735, 5.256, 14.895], [3.928, 4.425, 18.475], [7.733, 3.067, 10.349]]}, "structure_after_r2SCAN": {"cell_angstrom": [10.5, 10.5, 29.0], "elements": "O O O O Si O O Si Si Si O O Si O O O O Si Si O O O O O Si Si O Si O O O O O Si Si Si O Si Si Si Si O O O O O O Si O O O O O O O O O O Si Si Si O O Si O O Si O O O Si O O O O O Hf O O Hf O O O O Hf O O O O O O O Hf O Hf O Hf O O Hf O O Hf Hf Hf Hf O Hf Hf O O Hf O O Hf O O O O O O Hf Hf O Hf O O O O O Hf Hf Hf O O Hf O Hf O O Hf O O O O O O O Ba Sc Ba O Ba O Sc Sc O Ba O O Sc O", "tags": "101101000001100010010001011001010111111110001101100101011110111010010001211112222122122111112211122211121112211212122121211121121212222212211222111111111111111111", "positions_angstrom": [[2.96, 7.896, 8.91], [8.428, 9.501, 7.331], [3.965, 5.375, 12.601], [1.048, 6.99, 15.821], [6.46, 1.243, 5.854], [9.904, 9.25, 12.166], [7.334, 5.438, 5.571], [0.918, 10.482, 6.368], [5.293, 10.36, 8.099], [8.407, 6.592, 6.03], [3.147, 2.494, 5.937], [-0.206, 2.018, 17.409], [7.133, 7.824, 11.196], [2.041, 4.934, 5.907], [6.105, 4.55, 7.821], [6.341, 0.931, 7.447], [5.296, 10.39, 9.716], [0.314, 2.493, 8.181], [7.405, 8.448, 8.026], [0.446, 8.27, 9.841], [0.814, 1.424, 7.091], [8.409, 8.034, 5.199], [5.873, 8.886, 7.638], [4.666, 5.284, 9.972], [0.693, 5.272, 6.775], [6.467, 0.081, 10.821], [6.155, 1.421, 11.708], [3.574, 0.929, 5.982], [9.287, 2.164, 8.574], [5.221, 2.819, 9.725], [3.861, 0.274, 7.458], [4.198, 0.638, 16.205], [2.281, 0.068, 5.47], [0.749, 8.51, 11.475], [0.066, 2.739, 12.013], [0.903, 5.541, 16.505], [5.791, 6.951, 11.49], [1.488, 8.151, 8.547], [8.712, 1.729, 9.997], [7.124, 0.108, 15.058], [6.271, 2.852, 10.983], [7.872, 6.982, 7.522], [10.147, 10.115, 5.42], [5.003, 0.852, 5.184], [6.714, 9.298, 11.755], [0.962, 7.046, 12.074], [0.218, 3.897, 7.44], [9.545, 9.694, 13.668], [-0.126, 4.248, 11.473], [9.927, 5.966, 6.004], [1.153, 6.205, 8.003], [6.041, 9.416, 14.842], [7.592, 0.254, 5.194], [1.53, 2.135, 12.341], [3.555, 4.084, 7.948], [7.807, 0.404, 9.951], [8.321, 6.904, 11.697], [0.928, 4.387, 15.363], [3.695, 1.842, 15.222], [6.264, 4.364, 6.189], [5.142, 5.5, 11.537], [1.907, 9.612, 11.836], [8.183, 0.024, 13.813], [4.898, 4.13, 8.862], [1.198, 2.777, 9.454], [6.743, 2.852, 5.74], [3.355, 4.049, 6.322], [9.741, 1.59, 11.202], [0.94, 9.397, 7.572], [4.732, 4.597, 5.634], [8.635, 9.6, 5.721], [7.46, 8.125, 9.606], [3.872, 9.005, 21.661], [2.646, 2.048, 17.937], [8.817, 3.456, 15.86], [5.173, 0.443, 19.186], [0.852, 8.948, 15.851], [6.64, 0.259, 23.42], [1.343, 9.003, 21.454], [0.1, 2.006, 23.043], [6.64, 7.261, 23.432], [4.288, 3.318, 15.726], [6.64, 3.754, 23.427], [4.197, 3.759, 23.469], [6.826, 3.382, 15.944], [4.197, 7.253, 23.472], [3.876, 2.007, 21.656], [7.301, 4.888, 17.514], [7.66, 2.123, 17.753], [7.816, 3.742, 19.82], [0.023, 3.76, 19.374], [2.505, 0.192, 19.831], [5.345, 2.006, 23.049], [9.119, 9.005, 21.664], [0.124, 2.556, 15.276], [2.043, 5.271, 17.603], [6.488, 1.809, 19.423], [4.198, 0.258, 23.472], [6.592, 5.514, 21.471], [5.344, 9.005, 23.052], [4.337, 6.926, 15.33], [10.071, 9.227, 17.477], [9.025, 0.443, 18.025], [0.095, 5.506, 23.045], [1.204, 2.075, 19.349], [1.014, 8.98, 19.304], [0.052, 0.352, 19.429], [2.757, 7.256, 21.94], [5.34, 5.507, 23.052], [3.934, 1.298, 13.705], [0.256, 0.145, 14.371], [8.004, 7.257, 21.954], [4.526, 5.746, 18.62], [6.59, 9.007, 21.467], [6.33, 5.17, 19.276], [3.874, 5.508, 21.652], [9.453, 3.76, 23.474], [7.896, -0.254, 16.45], [1.394, 7.259, 23.418], [7.938, 0.37, 19.709], [9.12, 5.509, 21.659], [9.027, 3.761, 18.028], [3.589, 0.216, 18.1], [2.075, 9.347, 17.513], [2.76, 3.757, 21.937], [2.652, 7.466, 19.782], [6.13, 4.218, 11.826], [1.347, 2.008, 21.454], [-0.001, 7.301, 19.417], [1.394, 3.753, 23.412], [4.316, 8.844, 15.562], [2.762, 0.256, 21.938], [8.008, 3.758, 21.952], [9.454, 0.257, 23.472], [9.123, 2.01, 21.66], [0.099, 9.003, 23.044], [5.356, 3.336, 18.728], [8.011, 0.257, 21.949], [1.394, 0.254, 23.408], [9.991, 5.473, 17.323], [2.152, 0.482, 13.243], [1.344, 5.512, 21.459], [9.451, 7.254, 23.476], [6.596, 2.012, 21.466], [2.535, 9.381, 14.734], [9.865, 2.82, 13.513], [6.651, 7.131, 19.251], [6.58, 1.629, 15.079], [8.965, 5.452, 9.647], [4.625, 7.652, 19.109], [9.753, 5.842, 13.509], [2.554, 3.772, 19.851], [2.032, 5.232, 10.378], [2.039, 1.824, 15.192], [1.065, 5.655, 19.449], [4.484, 5.177, 14.548], [9.622, 8.431, 14.703], [8.027, 7.526, 17.007], [4.634, 8.831, 17.541], [6.384, 4.829, 14.736], [3.544, 3.945, 18.133], [7.749, 3.027, 10.337]]}, "run_times": ["melt and quench of 2 cells with the learned potential PET-MAD, 64 runs (162 atoms): 1,989 to 7,762 s each on 4 vCPUs (AMD EPYC, Intel Xeon).", "r²SCAN relaxation, 128 runs (162 atoms): 109 to 644 s each on 16 vCPUs (AMD EPYC, Intel Xeon).", "HSE06 single point, 4 runs (162 atoms): 524 to 730 s each on 16 vCPUs (AMD EPYC)."]}